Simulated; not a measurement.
{"formula": "K2Mg2Be3F12", "space_group": "P2_13", "property": "lattice thermal conductivity", "of": {"temperature_K": 300}, "method": {"name": "harmonic phonons by finite displacements in r²SCAN", "program": "Our DFT code for the forces and phonopy 4.13 for the interpolation, with our own scripts for the force constants and sums", "known_error": "In our tests of r²SCAN, 11 of 136 crystals with a measured structure had an imaginary mode, and in 7 crystals whose lowest mode was at 20i to 73i cm⁻¹, VASP's lay within 9 cm⁻¹ of it."}, "notes": ["The remaining notes are on the crystal's structure and ground state.", "The gap of a halide in r²SCAN is typically 25 to 35% too narrow, by our tests."], "caution": "Some of these results are doubtful; see the notes after them.", "structure": {"cell": {"a": 9.854}, "sites": [["K", "4a", 0.0646, 0.0646, 0.0646], ["K", "4a", 0.2965, 0.2965, 0.2965], ["Mg", "4a", 0.5845, 0.5845, 0.5845], ["Mg", "4a", 0.8523, 0.8523, 0.8523], ["Be", "12b", 0.0406, 0.7288, 0.1267], ["F", "12b", 0.0022, 0.5806, 0.1526], ["F", "12b", 0.0176, 0.809, 0.2595], ["F", "12b", 0.0215, 0.9463, 0.7985], ["F", "12b", 0.0766, 0.1886, 0.7397]], "relaxed_in": "r²SCAN", "starting_structure": "a measured one from the Crystallography Open Database"}, "values": {"conductivity_W_per_m_K": null}, "ground_state": {"method": "r²SCAN", "program": "our DFT code", "energy_above_hull_meV_per_atom": 1, "magnetic_order": "none"}, "notes_on_the_results": {"notes": ["No conductivity was calculated, since the Boltzmann equation needs every phonon to be real.", "There are imaginary modes at 4 of the 4 wavevectors that were calculated. The lowest calculated mode is 22i cm⁻¹ at M. It has 89% of its kinetic energy on F. F moves furthest. So the crystal would probably distort at 0 K, unless zero-point motion prevents it. Heat can make such a structure stable, which harmonic phonons can't show."]}, "run_times": {"this_property": ["Our DFT code, r²SCAN single point, 172 runs: from 10 s (76 atoms, 16 k-points) to 2.1 min (152 atoms, 8 k-points) on 16 vCPUs, summing to 2.8 h.", "Our DFT code, r²SCAN DFPT permittivity and Born charges with their ground state (76 atoms, 3×3×3 k-mesh, further k-points of its own for the field's response): 67 s on 16 vCPUs (Intel Xeon).", "phonopy, phonon spectrum and thermal properties from given force constants (76 atoms): 16 s on 4 vCPUs (AMD EPYC).", "phonopy, phonon density of states from given force constants (76 atoms): 5 s on 4 vCPUs (AMD EPYC).", "Together these used 45 vCPU-hours."]}}